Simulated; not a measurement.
{"formula": "LaZnGeO", "space_group": "P4/nmm", "property": "orbital make-up of the electronic states", "method": {"name": "r²SCAN, with Löwdin's projections of the states", "program": "our DFT code", "known_error": "In our tests on 61 crystals, our DFT code and VASP agreed within 0.05 eV on a centre and 1 point on a share nine times in ten, but another choice of orbitals often changes a share by 10 to 60% of itself, and typically moves a centre by 0.1 eV, or by 0.3 for an early metal's d and 0.7 for a metal's p."}, "notes": ["Our DFT code projects the states on free atoms' orbitals, made orthogonal by Löwdin's method, and our own script averages over energy, so counts and shares are approximate.", "A shell's centre is the mean energy of the middle 80% of its filled states, over all its element's atoms, and its marks are the means around their 10% and 90% points. Its count includes its share of the bonds, so a formally empty shell has one too.", "What a shell has below the lowest energy that is counted, as in the 2s bands of N, O and F, is left out, so its count can be short.", "In our tests against measurement (in arXiv:1505.05245 and arXiv:2007.11150), r²SCAN put the d states of Zn and Cd 1.6 to 3.2 eV too high.", "Energies are from the Fermi level, and states are counted down to −12 eV, or −17 for Zn 3d and Ge 4s. A shell may have gaps between its marks, so its centre is a mean and needn't be a level. Weight in a distant band can pull a mark far out, and the centre too.", "Densities of states are of both spins, and are converged to about 5%, except beside narrow peaks and in dips. Those at the Fermi level are averaged over about 0.1 eV, so beside a steep edge they take in its tail.", "The rest of the states lies in shells that aren't named, such as most elements' outer s, or in no orbital, as between the atoms. Most metals' empty p shells aren't projected on, so their neighbours' counts and shares take in part of that weight.", "The d shell of La is wide enough to take in part of the neighbours' states, so its weight in the filled states and at the Fermi level can be too high.", "The f shell of La is empty in the free atom, so its count is mixed in from other states, and its weight in the filled states and at the Fermi level depends much on the projection."], "values": {"filled_shells": {"La 5d": {"electrons_per_atom": 1.4, "centre_eV": -3.85, "lower_mark_eV": -6.1, "upper_mark_eV": -1.2}, "La 4f": {"electrons_per_atom": 0.2, "centre_eV": -2.86, "lower_mark_eV": -4.3, "upper_mark_eV": -0.5}, "Zn 3d": {"electrons_per_atom": 9.9, "centre_eV": -7.31, "lower_mark_eV": -7.8, "upper_mark_eV": -6.9}, "Ge 4s": {"electrons_per_atom": 1.6, "centre_eV": -8.21, "lower_mark_eV": -10.0, "upper_mark_eV": -3.5}, "Ge 4p": {"electrons_per_atom": 3.5, "centre_eV": -2.1, "lower_mark_eV": -5.3, "upper_mark_eV": -0.3}, "O 2p": {"electrons_per_atom": 4.7, "centre_eV": -3.8, "lower_mark_eV": -4.5, "upper_mark_eV": -2.9}}, "states_at_the_fermi_level_per_eV_per_atom": 0.31, "mean_states_per_eV_per_atom_in_ranges_from_the_fermi_level": {"−1.5 to 0 eV": 0.36, "−0.3 to 0 eV": 0.33, "0 to 0.3 eV": 0.33, "0 to 1.5 eV": 0.17}, "shares_at_the_fermi_level_percent": {"Ge 4p": 73, "La 5d": 10, "La 4f": 4, "O 2p": 3, "Zn 3d": 2, "Ge 4s": 1, "the rest": 8}, "states_at_the_fermi_level_per_eV_per_atom_of_its_element": {"La 5d": 0.12, "La 4f": 0.044, "Zn 3d": 0.027, "Ge 4s": 0.01, "Ge 4p": 0.89, "O 2p": 0.038}}, "structure": {"origin_choice": 2, "cell": {"a": 4.116, "c": 9.043}, "sites": [["La", "2c", 0.25, 0.25, 0.3671], ["Zn", "2a", 0.75, 0.25, 0], ["Ge", "2c", 0.25, 0.25, 0.8351], ["O", "2b", 0.75, 0.25, 0.5]], "relaxed_in": "r²SCAN", "starting_structure": "a calculated one from the Alexandria database"}, "ground_state": {"method": "r²SCAN", "program": "our DFT code", "energy_above_hull_meV_per_atom": 35, "magnetic_order": "none"}, "notes_on_the_results": {"notes": ["Within 1.5 eV of the Fermi level the density of states, per eV and atom and averaged over about 0.1 eV, is highest (0.52) at −0.55 eV. It stays above half of that from −1.63 to +0.42 eV, which reaches beyond those 1.5 eV. Within 1.5 eV of the Fermi level it is lowest (0.028) at the upper end of that range."]}, "run_times": {"this_property": ["Our DFT code, r²SCAN single point with density of states (8 atoms, 324 k-points, 2,048-point k-mesh for the density of states): 15 s on 16 vCPUs (AMD EPYC)."]}}